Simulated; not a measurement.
{"formula": "Li2ZnSnSe4", "space_group": "Pc", "property": "point defect", "of": {"defect": "Al on Zn's site"}, "method": {"name": "DD-RSH-CAM supercell at one k-point, with the atoms held where r²SCAN left them after a search in PBEsol, and corrected for its size", "program": "VASP 6.6.1, with our DFT code for the band gap and the permittivities, and pydefect 0.10.1 for the correction", "known_error": "Seventeen donors' levels were 0.19 eV from measured ones on average, but the six deeper than 0.1 eV were 0.4 off and the worst 1.7."}, "notes": ["Charges from +1 to −3 were calculated, in a supercell of 48 atoms whose images lie 9.8 Å apart. There, at one mean-value k-point, away from Γ, VASP relaxed 22 defect structures with PBEsol, and then, with r²SCAN, the best at each charge that the defect held. A relaxation stops, often at its first step in the second functional, once it is predicted to gain under 4 meV more in the first or 8 meV in the second, and that gain is counted. One that runs out of steps may have up to 50 meV left. The size correction (after Kumagai and Oba) uses a static permittivity of 7.5 to 8.3 by axis.", "VASP then ran DD-RSH-CAM on six of the defect's structures and on the perfect cell, with the atoms held. Those are the states that were stable in r²SCAN or might become so, and the hybrid hasn't tested any other charge. The valence-band top is the perfect cell's highest level, moved by r²SCAN's step from its k-point to the true top, and the gap of 3.3 eV is DD-RSH-CAM's by our DFT code. These values leave out spin–orbit coupling, which narrows the ground state's gap by 0.10 eV. DD-RSH-CAM's share of exact exchange falls from 100% at short range to 19% at long range, which is the inverse of the crystal's electronic permittivity, and is half way between at 0.4 Å.", "Only the nearest neighbours are listed, so longer bonds may be left out.", "The remaining notes are on the crystal's structure and ground state.", "The gap in r²SCAN is typically 20 to 30% too narrow, by our tests."], "caution": "Some of these results are doubtful; see the notes after them.", "values": {"host_band_gap_eV": 3.26, "stable_charges": [1, -1], "transition_levels": [{"charges": "+1/-1", "above_valence_band_eV": 2.63, "below_conduction_band_eV": 0.63}]}, "structure": {"cell": {"a": 6.732, "b": 7.068, "c": 10.738, "beta": 128.78}, "sites": [["Li", "2a", 0, 0.1598, 0], ["Li", "2a", 0.2534, 0.335, 0.755], ["Zn", "2a", 0.7475, 0.3249, 0.2509], ["Sn", "2a", 0.4995, 0.1729, 0.5028], ["Se", "2a", 0.1166, 0.1822, 0.4982], ["Se", "2a", 0.382, 0.3277, 0.2515], ["Se", "2a", 0.6275, 0.1673, 0.0086], ["Se", "2a", 0.8689, 0.3455, 0.7507]], "relaxed_in": "r²SCAN", "starting_structure": "a measured one from the Crystallography Open Database"}, "ground_state": {"method": "r²SCAN", "program": "our DFT code", "energy_above_hull_meV_per_atom": 0, "magnetic_order": "none"}, "notes_on_the_results": {"notes": ["As the Fermi level rises through the gap, the defect's charge goes from +1 to −1. (+1/−1) lies 2.63 eV above the valence-band top and 0.63 eV below the conduction-band bottom. It takes more than one electron at once (negative U), and there the charge 0 lies 0.13 eV higher.", "Counting from the valence-band top, the study from r²SCAN's energies, in HSE06's gap of 2.6 eV, has (+1/0) at 1.87 eV; (0/−1) unsettled at 2.26 eV. That puts (+1/0) 0.70 eV below HSE06's conduction-band bottom. That study's energy at a charge of 0 isn't plain r²SCAN's, whose self-interaction tends to spread a carrier. The trapped electron's energy is taken from its orbital, as calculated in the same structure without that carrier. Not all of that study's levels are settled.", "At a charge of +1, it has 4 Se at 2.42 Å, where Zn had 4 Se at 2.46 Å. At a charge of −1, it has 4 Se at 2.35 to 2.44 Å, where Zn had 4 Se at 2.46 Å, and one Se atom has moved 1.0 Å towards the defect's site.", "With self-interaction taken out, the study in r²SCAN traps an electron 0.70 eV from the conduction-band bottom, at a charge of 0. Methods can differ by half an eV or more on such a carrier, even on one structure.", "At a charge of −3 at least one starting structure didn't settle, or rearranged the whole cell, and is left out. At a charge of −1 the extra electrons spread widely from each of the search's usual starting structures that settled in PBEsol, whose conduction band lies too low. So four distorted starting structures were relaxed again at a k-point where that band lies 0.22 eV higher. The lowest structure that kept those electrons localised was relaxed in r²SCAN at the usual k-point, and kept them there too."]}, "run_times": {"this_property": ["Our DFT code, r²SCAN DFPT permittivity and Born charges with their ground state (16 atoms, 36 k-points, further k-points of its own for the field's response): 67 s on 16 vCPUs (AMD EPYC).", "Our DFT code, RPA@r²SCAN dielectric matrix at one q-point with its ground state (16 atoms, 2 k-points, 1,662 empty bands, 150 eV screening cutoff): 57 s on 16 vCPUs (AMD EPYC).", "Our DFT code, DD-RSH-CAM single point (16 atoms, 36 k-points): 3.2 min on 16 vCPUs (AMD EPYC).", "Our DFT code, DD-RSH-CAM's screened stand-in single point with band energies (16 atoms, 36 k-points, bands at 3 k-points): 9.3 min on 16 vCPUs (Intel Xeon).", "Our DFT code, r²SCAN single point (16 atoms, 36 k-points): 26 s on 4 vCPUs (Intel Xeon).", "Our DFT code, HSE06 single point with band energies (16 atoms, 36 k-points, bands at 3 k-points): 4.6 min on 16 vCPUs (Intel Xeon).", "Our DFT code, r²SCAN single point with band energies (16 atoms, 54 k-points, bands at 4 k-points): 28 s on 4 vCPUs (Intel Xeon).", "Our DFT code, r²SCAN DFPT Γ-point phonons, permittivity and Born charges with their ground state (16 atoms, 36 k-points, further k-points of its own for the field's response): 2.0 min on 16 vCPUs (AMD EPYC).", "pydefect, finite-size charge corrections, 32 runs: 2 to 4 s each on 4 vCPUs, summing to 73 s.", "Its runs, timed or not, include those on the perfect crystal, and the semilocal search for the defect's structures."]}}